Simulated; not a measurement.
{"property": "capture of carriers at a defect's level", "host": "wurtzite GaN", "formula": "GaN", "space_group": "P6_3mc", "defect": "As on a site of N next to Be on a site of Ga", "symbol": "As_N–Be_Ga", "level": "(+2/+1)", "series": ["Capture at the levels of As_N–Be_Ga in wurtzite GaN", "Capture at the (+2/+1) level of As_N in wurtzite GaN, alone and with a neighbouring defect", "Capture at the (+2/+1) level of Be_Ga in wurtzite GaN, alone and with a neighbouring defect"], "method": "Every value is calculated by DFT, and not measured, in our plane-wave PAW DFT code. Each is under its method's name: the screened hybrid HSE06; DD-r²SCAN, which is r²SCAN with a share of 1/ε∞ = 0.184 of unscreened exact exchange; the middle-range hybrid HISS; or plain r²SCAN, whose gap is too narrow. The cell has 156 sites, on r²SCAN's lattice, with one mean-value k-point and smooth cutoffs centred on 480 eV (HSE06 and HISS) and 510 eV (DD-r²SCAN and r²SCAN). Each charge's start came from a search of many sites, shapes and spins in r²SCAN and HSE06, on an earlier build. HSE06 relaxed those starts. To find two states that a downhill path joins, one charge's structure is then given the other charge and relaxed. Each method relaxed both states at those spins, and followed each along the line through the minima, with closed shells kept unpolarised. Lower electronic states were searched for at both minima's structures, and not at the other points. The points take a looser SCF tolerance than the default, which moved a test's energy by under 0.2 meV. Where the carrier leaves its orbital on the defect, the difference of the two curves is extended as a straight line. Levels have Kumagai and Oba's correction (Phys. Rev. B 89, 195205), and count from that method's own band edges. The ions beyond the cell are added, as a second vibration that a point charge displaces, to the relaxation energies, Huang–Rhys factors, light, barriers and cross-sections. Cross-sections follow Alkauskas, Yan and Van de Walle (Phys. Rev. B 90, 075202), on each method's anharmonic curves. All take HSE06's electron–phonon coupling with the bands within 26 meV of the edge, uncorrected for the cell's charge, and a point charge's Sommerfeld factor at HSE06's harmonic mean mass. That analysis is by our own code. There is no spin–orbit coupling, dispersion term, vibrational entropy or narrowing of the gap by vibrations.", "lab_check": {"result": "This kind missed most of the marks that were set before it was compared with measurements. Only its levels passed. The figures are HSE06's, mostly for Si, Ge and GaN, and no gate oxide or silicon nitride was checked.", "levels": "Passed in HSE06 and DD-r²SCAN, and missed in the other two. 55 of 57 were found, and missed by 0.13 eV on average (10% of the gap), and by up to 0.67. DD-r²SCAN's missed by 0.13, HISS's by 0.18 and r²SCAN's by 0.28. Differences within a host missed by 0.14 eV, which is 90% of their mean size, though those over 0.2 eV had the right sign in 93% of pairs. The only three in oxides (Ga₂O₃ and ZnO) were all about 0.4 eV too shallow (34 to 71% of their depth). HSE06's gaps of GaN and AlN are 8% too narrow, and the other hybrids' 5 to 16% too wide. Oxides' gaps may be further off.", "relaxation_energies": "Missed. 20 were too large by 0.17 eV on average (53% of the measured mean), as an offset and not a factor, and the other hybrids' were larger still. In GaN about 0.07 eV of that comes from how the measured ones are defined. Changes within a host were good to 28%, and those over 0.1 eV had the right sign in 96% of pairs. Ten phonon energies were 37% too low, largely as they leave out the ions beyond the cell.", "light": "Missed. All 16 energies were too low, by 0.45 eV on average (17%; DD-r²SCAN's missed by 12% and HISS's by 11%) and by up to 1.3 in ZnO, though changes over 0.2 eV within a host all had the right sign. Ten widths in GaN were within 11% on average, but their order was unreliable.", "cross_sections": "Missed badly. 30 of 44 got a value. The 16 that release under three times their relaxation energy were off by a median factor of 10, and by up to 10⁵. The other 14 were off by a median factor of about 6,000, and by up to 10¹⁰ or more, nearly all too low, as were all 7 at attractive centres.", "barriers": "Missed. The cross-sections' own had a value for only 11, which missed by 0.02 eV on average, or as much as their size. Of the 16 classical barriers on the curves, 8 were under 0.1 eV, and the rest were 0.12 to 2.3 eV. So a high barrier or a small cross-section here doesn't show that the real capture is slow."}, "known_error": "A random sample, of 69 levels of 25 defects, was repeated in HSE06 in a cell about twice as large, at one k-point. In gaps over 2 eV the levels moved by 0.3% of the gap on average, the relaxation energies by 1.5% of their mean and the barriers by 5% of theirs. In narrower gaps those were 1.3%, 7% and 27%, the last mostly in a few cases. Cross-sections typically moved under twofold, but at worst by over 10⁵ (in Ge). By the later, fuller set of those repeats, about one in nine distances between the minima, and one in seven Huang–Rhys factors, moved by 10% or more. Searching 26 crossings in all coordinates changed their barriers by about 20% of their mean, and lowered 5 by over 0.1 eV. In a small cell, VASP's HSE06 repeated 172 sums of the two relaxation energies to 0.3% of their mean in the wider gaps, and to 0.5% in the narrower. In one more it ended in another electronic state, and was 55% higher. A barrier that rests on an extended curve is rough. Searching 61 defects again, with three times the random moves, found a lower state at 7 of their 183 stable charges (4%).", "definitions": "Q is the mass-weighted distance along the straight line from the higher charge's minimum (x = 0) to the lower's (x = 1). A charge's relaxation energy is its energy at the other's structure above its own minimum. Its phonon energy is from the cell's curvature along Q about that minimum, and its Huang–Rhys factor counts the phonons in its relaxation. A barrier on the curves is the least classical energy at which the two states meet, with the carrier at its band's edge. Tunnelling or a crossing off the line can make a real activation energy far lower, and a repulsive centre's field adds to it. Marcus's is (released − λ)²/4λ, for the mean relaxation energy λ, where the two are within twofold. A capture is inverted if it releases more than the final charge's relaxation energy. Light's energies are vertical ones, between the level and that band's edge. They're given where they lie in the gap and both charges keep the carrier on the defect, and don't show that it glows. A width is at half height, for a Gaussian. It takes one vibration along the line for all those in the cell, and so is narrower than they would give wherever soft and stiff ones both take part. A cross-section is for direct capture by many phonons alone, into one final structure, and is the coefficient over √(3kT/m), with the density-of-states mass. It leaves out capture through excited or hydrogen-like states, other vibrations, Auger capture and light, so a real one can be far larger. The carrier is taken to be in its band, though many oxides trap holes by themselves. A host's atom between the sites, with an empty site beside it, has sometimes just swung aside by about 1 Å, with its bonds whole. A small v is a vacancy.", "notes_with_values_in_HSE06_unless_they_name_another_method": ["Some of these results are doubtful; see the notes after them."], "band_gap_eV": {"HSE06": 3.21, "DD-r²SCAN": 3.69, "HISS": 4.06, "r²SCAN": 2.36}, "level_above_valence_band_eV": {"HSE06": 0.31, "DD-r²SCAN": 0.52, "HISS": 0.62, "r²SCAN": -0.17}, "distance_between_the_minima_u½Å": {"HSE06": 2.14, "DD-r²SCAN": 2.2, "HISS": 2.38, "r²SCAN": 2.09}, "longest_move_of_an_atom_Å": {"HSE06": 0.14, "DD-r²SCAN": 0.15, "HISS": 0.17, "r²SCAN": 0.14}, "part_of_each_relaxation_energy_from_ions_beyond_the_cell_eV": 0.14, "states": [{"charge": 2, "net_spin_μB": 1, "structure_in_HSE06": "One As lies 0.64 Å from a 4-fold site of N, with 1 N at 1.96 Å, 1 Be at 2.22 Å and 2 Ga at 2.35 to 2.36 Å. One Be lies 0.67 Å from a 4-fold site of Ga, with 3 N at 1.66 to 1.76 Å and 1 As at 2.22 Å. Those two atoms are 2.22 Å apart. Of the host's other atoms, these have drawn apart: Ga–N from 1.95 to 2.73 Å.", "relaxation_is_a_rough_one_from_an_extended_curve_in": "r²SCAN", "relaxation_energy_eV": {"HSE06": 0.55, "DD-r²SCAN": 0.57, "HISS": 0.67, "r²SCAN": 0.41}, "phonon_energy_meV": {"HSE06": 28, "DD-r²SCAN": 28, "HISS": 28, "r²SCAN": 26}, "Huang_Rhys_factor": {"HSE06": 16.0, "DD-r²SCAN": 17.0, "HISS": 20.0, "r²SCAN": 12.0}}, {"charge": 1, "net_spin_μB": 0, "structure_in_HSE06": "One As lies 0.50 Å from a 4-fold site of N, with 1 N at 2.08 Å, 1 Be at 2.20 Å and 3 Ga at 2.30 to 2.54 Å. One Be lies 0.60 Å from a 4-fold site of Ga, with 3 N at 1.68 to 1.74 Å and 1 As at 2.20 Å. Those two atoms are 2.20 Å apart. Of the host's other atoms, these have drawn apart: Ga–N from 1.95 to 2.67 Å.", "relaxation_energy_eV": {"HSE06": 0.65, "DD-r²SCAN": 0.68, "HISS": 0.76, "r²SCAN": 0.54}, "phonon_energy_meV": {"HSE06": 31, "DD-r²SCAN": 31, "HISS": 31, "r²SCAN": 27}, "Huang_Rhys_factor": {"HSE06": 18.0, "DD-r²SCAN": 19.0, "HISS": 21.0, "r²SCAN": 16.0}}], "electron_capture": {"reaction": "As_N–Be_Ga(+2) + e⁻ → As_N–Be_Ga(+1)", "centre": "attractive", "energy_released_eV": {"HSE06": 2.9, "DD-r²SCAN": 3.17, "HISS": 3.44, "r²SCAN": 2.53}, "barrier_on_the_curves_eV": {"HISS": "over 2.5"}, "Marcus's_barrier_eV": {"HSE06": 2.2, "DD-r²SCAN": "over 2.5", "HISS": "over 2.5", "r²SCAN": 2.24}, "emitted_light_eV": {"HSE06": 2.25, "DD-r²SCAN": 2.49, "HISS": 2.68, "r²SCAN": 1.99}, "its_width_at_0_K_eV": {"HSE06": 0.4, "DD-r²SCAN": 0.41, "HISS": 0.42, "r²SCAN": 0.38}, "doubts_on_the_cross_section": "In HSE06 the capture releases over three times its relaxation energy, where one vibration gives far too little, and other routes usually take over. An attractive centre often captures much faster through its hydrogen-like states.", "direct_multiphonon_cross_section_at_300_K_cm²": {"HSE06": "under 1e-24", "DD-r²SCAN": "under 1e-24", "HISS": "under 1e-24", "r²SCAN": "under 1e-24"}, "in_HSE06": {"coupling_eV_per_u½Å": 0.0072, "coupling_taken_at": "As_N–Be_Ga(+1)", "Sommerfeld_factor_at_300_K": 15.0}}, "hole_capture": {"reaction": "As_N–Be_Ga(+1) + h⁺ → As_N–Be_Ga(+2)", "centre": "repulsive", "energy_released_eV": {"HSE06": 0.31, "DD-r²SCAN": 0.52, "HISS": 0.62, "r²SCAN": -0.17}, "barrier_on_the_curves_eV": {"HSE06": 0.03, "DD-r²SCAN": 0.0, "HISS": 0.0}, "Marcus's_barrier_eV": {"HSE06": 0.03, "DD-r²SCAN": 0.0, "HISS": 0.0, "r²SCAN": 0.22}, "absorbed_light_that_frees_the_carrier_eV": {"HSE06": 0.96, "DD-r²SCAN": 1.2, "HISS": 1.38, "r²SCAN": 0.37}, "direct_multiphonon_cross_section_at_300_K_cm²": {"HSE06": 5.3e-17, "DD-r²SCAN": 1.8e-16, "HISS": 2e-16, "r²SCAN": 7.3e-21}, "its_range_among_the_hybrids_in_decades": 0.6, "in_HSE06": {"coupling_eV_per_u½Å": 0.043, "coupling_taken_at": "As_N–Be_Ga(+2)", "Sommerfeld_factor_at_300_K": 0.0056, "coefficient_at_300_K_cm³_per_s": 5.4e-10, "cross_section_cm²": {"150 K": 1.1e-17, "450 K": 1.1e-16}, "its_activation_energy_near_300_K_eV": 0.05}}, "agreement_between_methods": {"the_level_lies": {"in the gap's lower half": "HSE06, DD-r²SCAN and HISS", "outside the gap": "r²SCAN"}, "the_lower_barrier_on_the_curves_is": {"the hole's": "HSE06, DD-r²SCAN, HISS and r²SCAN"}, "the_electron's_capture_is": {"inverted": "HSE06, DD-r²SCAN, HISS and r²SCAN"}, "the_hole's_capture_is": {"not inverted": "HSE06, DD-r²SCAN, HISS and r²SCAN"}, "range_of_λ_among_the_hybrids_as_percent_of_its_mean": 17}, "atoms_in_HSE06": {"orbital_that_takes_the_carrier": "By Löwdin's projections at x = 0.5 and one k-point, which can make like atoms differ, it has 44% on As1 (mostly p), 6% on N5 (mostly p) and 5% on N4 (mostly p), and 6% on the half of the atoms that is furthest from the defect.", "bonds_and_near_distances_that_change_most_Å_from_+2_to_+1": ["Ga3–As1 2.799 → 2.537", "N3–As1 1.958 → 2.078", "Ga2–As1 2.364 → 2.312", "Ga1–As1 2.355 → 2.304", "Ga3–N6 1.889 → 1.936", "Ga4–N5 1.966 → 1.935"], "columns": "atom | place at x = 0, in Å from the defect's middle | move to x = 1, in Å | moments at x = 0 and 1, in μB | Bader charges likewise", "nearest_atoms": ["As1 | -0.69 -0.70 -0.51 | -0.13 0.03 0.02 | 0.43 0.00 | -0.09 -0.46", "Be1 | 0.69 0.70 0.51 | -0.09 -0.02 -0.01 | 0.03 0.00 | 1.70 1.69", "N1 | 0.33 2.07 -0.37 | 0.01 0.04 0.00 | 0.05 0.00 | -1.85 -1.85", "N2 | 0.32 0.35 2.10 | 0.00 0.01 0.03 | 0.05 0.00 | -1.85 -1.85", "N3 | 1.26 -0.65 -0.46 | -0.01 0.02 0.02 | 0.03 0.00 | -1.68 -1.66", "Ga1 | -1.32 -2.80 0.36 | 0.02 0.02 -0.06 | 0.04 0.00 | 1.51 1.50", "Ga2 | -1.31 -0.59 -2.79 | 0.01 -0.05 0.04 | 0.03 0.00 | 1.54 1.52", "Ga3 | -3.12 0.43 0.30 | 0.14 -0.01 -0.01 | 0.04 0.00 | 1.58 1.54", "N4 | 0.28 -3.53 -0.44 | 0.01 -0.03 0.00 | 0.06 0.00 | -1.66 -1.68", "N5 | -1.32 -2.50 -3.09 | 0.00 -0.04 -0.04 | 0.06 0.00 | -1.66 -1.68", "N6 | -4.47 -0.65 -0.45 | 0.04 0.02 0.01 | 0.00 0.00 | -1.66 -1.66", "Ga4 | -1.32 -2.50 -5.05 | 0.00 -0.01 -0.01 | 0.01 0.00 | 1.69 1.69"]}, "curves_in_HSE06": {"columns": "x | Q in u½Å | the cell's energy in eV above its own minimum, of As_N–Be_Ga(+2) | of As_N–Be_Ga(+1). Brackets mark a point that the curve leaves out, as one charge's electrons are changing their state there or before it, and a dash one that wasn't obtained.", "points": ["-1.74 | -3.73 | 1.414 | 3.625", "-1.16 | -2.49 | 0.611 | 2.277", "-0.58 | -1.23 | 0.146 | 1.227", "0.00 | 0.00 | 0.000 | 0.505", "0.25 | 0.54 | 0.027 | 0.287", "0.50 | 1.07 | 0.105 | 0.129", "0.75 | 1.61 | 0.233 | 0.033", "1.00 | 2.14 | 0.409 | 0.000", "1.52 | 3.25 | (0.854) | 0.150", "2.03 | 4.34 | – | 0.622", "2.51 | 5.38 | – | 1.430", "2.98 | 6.38 | – | 2.642"]}, "host_crystal": {"primitive_cell_Å": ["3.1839 0.0000 0.0000", "-1.5920 2.7574 0.0000", "0.0000 0.0000 5.1846"], "supercell_matrix": [[3, -1, 1], [-2, -3, 2], [1, -2, -2]], "nearest_image_Å": 12.6, "means_over_directions_in_r²SCAN": {"optical_permittivity": 5.43, "static_permittivity": 9.95, "mean_longitudinal_optical_phonon_meV": 91}, "masses_of_one_band_and_valley_in_HSE06": {"electron": {"density_of_states": 0.2, "harmonic_mean": 0.2}, "hole": {"density_of_states": 1.4, "harmonic_mean": 0.51}}}, "notes_on_the_results": {"notes_with_values_in_HSE06_unless_they_name_another_method": ["The search for starts, in HSE06 or r²SCAN, met a state a little under its own lowest As_N–Be_Ga(+2), at this charge or another, in which the host had rearranged further or another defect had formed. That state wasn't taken as a start.", "In r²SCAN the level lies outside the gap, so one of the two charges would give up its carrier to a band."]}, "run_times": ["HSE06 relaxation and search for lower electronic states in our DFT code, 3 runs (156 atoms): 24 to 25 s each on one H100.", "HSE06 in our DFT code: both charges' relaxations, the points of both curves, and the searches for lower electronic states (156 atoms): 172 s on one H100.", "HSE06 relaxation of the perfect supercell, and band edges in the primitive cell, in our DFT code (156 atoms): 19 s on one H200.", "HSE06 electron–phonon couplings with the band edges in our DFT code (156 atoms): 120 s on one H100.", "DD-r²SCAN in our DFT code: both charges' relaxations, the points of both curves, and the searches for lower electronic states (156 atoms): 196 s on one H100.", "DD-r²SCAN relaxation of the perfect supercell, and band edges in the primitive cell, in our DFT code (156 atoms): 17 s on one H200.", "HISS in our DFT code: both charges' relaxations, the points of both curves, and the searches for lower electronic states (156 atoms): 320 s on one H100.", "HISS relaxation of the perfect supercell, and band edges in the primitive cell, in our DFT code (156 atoms): 28 s on one H200.", "r²SCAN in our DFT code: both charges' relaxations, the points of both curves, and the searches for lower electronic states (156 atoms): 1,265 s on 32 vCPUs (Intel Xeon Platinum 8488C).", "r²SCAN relaxation of the perfect supercell, and band edges in the primitive cell, in our DFT code (156 atoms): 12 s on one H200."]}